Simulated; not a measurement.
{"formula": "Ce2Si7", "space_group": "Cmmm", "property": "relaxed structure and formation energy", "method": {"name": "r²SCAN", "program": "dft", "known_error": "On alloys and other crystals with few anions or none in our tests, it missed measured formation enthalpies by 0.05 eV per atom and volumes by 1.5% on average."}, "notes": ["A learned potential took the relaxation's first steps, and DFT finished it. No distortion of lower symmetry was looked for, except any that an order of spins or orbitals brings, so the crystal may be unstable against one.", "The hull is built from a list of measured and predicted phases of these elements, in the same method. Most of those were relaxed by a learned potential and then loosely by DFT, which in a few left the potential's cell as it was.", "The states at the Fermi level are averaged over about 0.1 eV.", "A label such as Si1 counts that element's sites, in the structure's order.", "The formation energy is relative to fcc Ce and diamond Si.", "Our list of phases has no other structure of this formula, so none was compared.", "r²SCAN leaves the 4f electron of trivalent Ce at the Fermi level, which can make an insulator a metal. A partly filled 4f shell has several states in r²SCAN, and a calculation can end in one that is up to 0.1 eV per atom above the lowest."], "structure": {"cell": {"a": 7.061, "b": 9.903, "c": 4.445}, "sites": [["Ce", "4i", 0, 0.2951, 0], ["Si", "2c", 0.5, 0, 0.5], ["Si", "4g", 0.1796, 0, 0], ["Si", "8q", 0.1909, 0.1312, 0.5]], "relaxed_in": "r²SCAN", "before_relaxation": {"source": "a calculated one from the Materials Project", "space_group": "Cmmm", "cell": {"a": 7.055, "b": 9.981, "c": 4.443}, "sites": [["Ce", "4i", 0, 0.2957, 0], ["Si", "2c", 0.5, 0, 0.5], ["Si", "4g", 0.1793, 0, 0], ["Si", "8q", 0.1888, 0.1323, 0.5]]}}, "values": {"formation_energy_eV_per_atom": -0.301, "energy_above_hull_meV_per_atom": 150, "cohesive_energy_eV_per_atom": 4.81, "band_gap_eV": 0.0, "states_at_fermi_level_per_eV_per_atom": 0.76, "unenhanced_sommerfeld_coefficient_mJ_per_K2_per_mol_of_atoms": 1.79, "density_g_per_cm3": 5.1, "volume_Å3_per_atom": 17.27, "magnetic_order": "none", "dimensions_of_bonding": 3, "is_polar": false, "nearest_neighbours_Å": {"Si–Si": 2.5, "Ce–Si": 3.01}, "neighbours": {"Ce": "14 Si at 3.01 to 3.20 Å and 2 Ce at 3.64 Å", "Si1": "4 Si at 2.54 Å and 4 Ce at 3.01 Å", "Si2": "5 Si (1 at 2.54 and 4 at 2.58 Å) and 4 Ce (2 at 3.04 and 2 at 3.19 Å) [2 more Si at 3.17 Å]", "Si3": "6 Si at 2.50 to 2.70 Å and 4 Ce (2 at 3.06 and 2 at 3.20 Å)"}, "lowest_mixture_of_other_formulas": [{"formula": "CeSi2", "space_group": "I4_1/amd", "share_of_atoms": 0.667, "formation_energy_eV_per_atom": -0.676, "structure_is_from": "the Materials Project"}, {"formula": "Si", "share_of_atoms": 0.333}], "energy_above_that_mixture_meV_per_atom": 150}, "notes_on_the_results": {"notes": ["The relaxed crystal is itself among the listed phases, one from the Materials Project, and the Materials Project or the COD lists a sample in its space group.", "No lower state came from starting with parallel or opposed spins."]}, "run_times": {"relaxation_and_ground_state": ["r²SCAN single point, 8 runs (9 atoms): from 8 s (200 k-points, light settings) to 86 s (200 k-points, spin-polarised, light settings) on 4 vCPUs (AMD EPYC), summing to 5.0 min.", "r²SCAN single point, 4 runs (18 atoms, spin-polarised, light settings): from 19 s (96 k-points) to 28 s (126 k-points) on 16 vCPUs (AMD EPYC), summing to 91 s.", "r²SCAN relaxation (9 atoms, 240 k-points, 7 steps): 33 s on 16 vCPUs (AMD EPYC).", "r²SCAN single point with band energies (9 atoms, 288 k-points, bands at 249 k-points): 14 s on 16 vCPUs (AMD EPYC).", "Together these used 57 vCPU-minutes."]}}